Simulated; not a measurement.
{"formula": "Tl2GeF6", "space_group": "P-3m1", "property": "spin–orbit splittings at the band edges", "method": {"name": "r²SCAN with spin–orbit coupling", "program": "dft", "known_error": "In our tests on 11 semiconductors with no atom heavier than tellurium, r²SCAN's split-off energies were typically 5% under the measured ones (in Carrier and Wei, arXiv:cond-mat/0403409), while its gaps are usually too narrow, and its spin splittings have had only one test against measurement (Sakano et al., arXiv:1205.3005)."}, "notes": ["The bands, and so the gap, were made self-consistent with spin–orbit coupling, with no atom moved.", "The crystal has an inversion, which with time reversal keeps every level twofold, so no band's spins are split.", "Coordinates of k are in the reciprocal axes of the conventional cell.", "The remaining notes are on the crystal's structure and ground state.", "Without spin–orbit coupling, the gap in r²SCAN of a halide of Tl or Pb is typically about 10% too narrow.", "With spin–orbit coupling a gap in r²SCAN is usually too narrow, so it needn't be nearer the real one than the gap without."], "values": {"r²SCAN_gap_without_the_coupling_eV": 5.31, "r²SCAN_gap_with_the_coupling_eV": 5.08, "valence_top_at": "near k = (0, 0.46, 0.21)", "conduction_bottom_at": "K", "valence_spin_splitting_meV": 0, "valence_spin_splitting_coefficient_α_eV_Å": 0, "conduction_spin_splitting_meV": 0, "conduction_spin_splitting_coefficient_α_eV_Å": 0}, "structure": {"cell": {"a": 5.843, "c": 4.83}, "sites": [["Tl", "2d", "1/3", "2/3", 0.3003], ["Ge", "1a", 0, 0, 0], ["F", "6i", 0.1476, 0.8524, 0.7889]], "relaxed_in": "r²SCAN", "starting_structure": "a calculated one from the Materials Project"}, "ground_state": {"method": "r²SCAN", "program": "dft", "energy_above_hull_meV_per_atom": 0, "magnetic_order": "none"}, "notes_on_the_results": {"notes": ["Without the coupling, neither edge is a threefold level that lies clear of the other bands, so no split-off energy is given."]}, "run_times": {"this_property": ["r²SCAN+SOC single point with band energies (9 atoms, 80 k-points, with a search for the band edges over many further k-points): 6 s on 16 vCPUs (Intel Xeon)."]}}